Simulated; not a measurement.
{"formula": "KIrO3", "space_group": "Pn-3", "property": "relaxed structure and formation energy", "method": {"name": "r²SCAN", "program": "our DFT code", "known_error": "On oxides and halides in our tests, it missed measured formation enthalpies by 0.07 eV per atom and volumes by 1% on average. Its competing phases and elements may have used any of our builds. Put on one zero, their energies agreed within 0.13 meV per atom in nine of ten, but about one magnetic run in fifty ended in another state."}, "notes": ["A learned potential took the relaxation's first steps, and DFT finished it. No distortion of lower symmetry was looked for, except any that an order of spins or orbitals brings, so the crystal may be unstable against one.", "The values with spin–orbit coupling rest on a further run, with no atom moved and the spins started along c. All the others leave it out. In our tests on six compounds, our DFT code and VASP differed by 0.01 eV per atom on average in the coupling's effect on the formation energy.", "The hull is built from a list of measured and predicted phases of these elements, in the same method. Most of those were relaxed by a learned potential and then loosely by DFT, which in a few left the potential's cell as it was.", "In our tests the cohesive energies of 22 transition metals missed by 0.4 eV per atom on average, and a compound carries its elements' errors in proportion.", "The states at the Fermi level are averaged over about 0.1 eV.", "A label such as K1 counts that element's sites, in the structure's order.", "The formation energy is relative to bcc K, fcc Ir and O₂ molecules.", "Without a U, r²SCAN can turn an insulating oxide or halide with moments into a metal.", "The magnetic orders were compared without spin–orbit coupling, which is strong on Ir, and can change which is lowest.", "r²SCAN can give a metal moments that are too large, or that the real one lacks, and can choose the wrong order."], "caution": "Some of these results are doubtful; see the notes after them.", "values": {"formation_energy_eV_per_atom": -1.227, "energy_above_hull_meV_per_atom": 0, "cohesive_energy_eV_per_atom": 4.53, "band_gap_eV": 0.0, "states_at_fermi_level_per_eV_per_atom": 0.29, "unenhanced_sommerfeld_coefficient_mJ_per_K2_per_mol_of_atoms": 0.69, "density_g_per_cm3": 6.58, "volume_Å3_per_atom": 14.1, "magnetic_order": "antiferromagnetic", "kind_of_order_is_decided_in_this_method": true, "net_moment_μB_per_formula_unit": 0.0, "formation_energy_with_spin_orbit_eV_per_atom": -1.25, "band_gap_with_spin_orbit_eV": 0.0, "states_at_fermi_level_with_spin_orbit_per_eV_per_atom": 0.42, "dimensions_of_bonding": 3, "is_polar": false, "nearest_neighbours_Å": {"Ir–O": 1.93, "K–O": 2.6}, "neighbours": {"K1": "6 O at 2.60 Å [6 more O at 3.51 Å]", "K2": "6 O (3 at 2.68 and 3 at 2.85 Å) [3 more O at 3.27 Å]", "Ir": "6 O (2 at 1.93, 2 at 1.95 and 2 at 1.99 Å) [IrO₆ octahedron, angles 82 to 96°]", "O1": "2 Ir at 1.99 Å (98° apart) and 2 K at 2.85 Å", "O2": "2 Ir at 1.93 and 1.95 Å (134° apart) and 2 K at 2.60 and 2.68 Å"}, "shortest_distances_of_other_pairs_Å": {"Ir–Ir": 2.99, "K–K": 3.14, "K–Ir": 3.45}, "lowest_mixture_of_other_formulas": [{"formula": "K2IrO4", "space_group": "C2/m", "share_of_atoms": 0.7, "formation_energy_eV_per_atom": -1.285, "structure_is_from": "Alexandria"}, {"formula": "IrO2", "space_group": "P4_2/mnm", "share_of_atoms": 0.3, "formation_energy_eV_per_atom": -0.949, "structure_is_from": "the Materials Project"}], "energy_above_that_mixture_meV_per_atom": -43}, "measured": ["Measured: density 6.5 g/cm³ (KSbO3 type)."], "structure": {"origin_choice": 2, "cell": {"a": 9.457}, "sites": [["K", "4b", 0, 0, 0], ["K", "8e", 0.4043, 0.4043, 0.4043], ["Ir", "12g", 0.0917, 0.75, 0.25], ["O", "12f", 0.6121, 0.25, 0.25], ["O", "24h", 0.0461, 0.0972, 0.7464]], "relaxed_in": "r²SCAN", "before_relaxation": {"source": "a calculated one from the Materials Project", "space_group": "Pn-3", "origin_choice": 2, "cell": {"a": 9.487}, "sites": [["K", "4b", 0, 0, 0], ["K", "8e", 0.4045, 0.4045, 0.4045], ["Ir", "12g", 0.0915, 0.75, 0.25], ["O", "12f", 0.6115, 0.25, 0.25], ["O", "24h", 0.0458, 0.0965, 0.7464]]}}, "notes_on_the_results": {"notes": ["Through its 6 O, Ir shares an edge with 1 Ir, and corners with 4 Ir (Ir–O–Ir 134°). That count leaves out K.", "An estimate puts this formula's other structure higher. It rests on a stored DFT result in our DFT code's r²SCAN. The nearest is in space group Cmcm, and is estimated to lie about 25 meV per atom higher.", "The relaxed crystal is itself among the listed phases, one from the Materials Project, and the Materials Project or the COD lists a sample in its space group.", "By the formula's charges, its Ir has four 5d electrons, and in an octahedron spin–orbit coupling usually leaves such an ion with no moment (J = 0). So the real crystal may well have no moments on Ir, and no order of them. In our tests K₂OsBr₆ and Ba₂YIrO₆ kept their moments even with the coupling, though both are really non-magnetic (Warzanowski et al., doi:10.1103/PhysRevB.108.125120, 2023; and Hammerath et al., arXiv:1707.06027, 2017).", "Spin–orbit coupling takes its largest spin moment from 0.45 to 0.30 μB."]}, "run_times": {"relaxation_and_ground_state": ["The learned potential PET-MAD, first guess at the structure, which DFT may not use (60 atoms): 15 s on 4 vCPUs (AMD EPYC).", "Our DFT code, r²SCAN single point, 34 runs: from 6 s (60 atoms, 32 k-points, light settings) to 3.6 min (60 atoms, 32 k-points, spin-polarised, light settings) on 16 vCPUs, summing to 39 min.", "Our DFT code, r²SCAN relaxation, 3 runs (spin-polarised): from 35 s (60 atoms, 54 k-points, 5 steps) to 4.7 min (120 atoms, 24 k-points, 5 steps) on 16 vCPUs, summing to 6.5 min.", "Our DFT code, r²SCAN single point with band energies (120 atoms, 54 k-points, bands at 46 k-points, spin-polarised): 5.3 min on 16 vCPUs (AMD EPYC).", "Our DFT code, r²SCAN single point with density of states (120 atoms, 18 k-points, 144-point k-mesh for the density of states, spin-polarised): 4.2 min on 16 vCPUs (AMD EPYC).", "Our DFT code, r²SCAN+SOC single point with density of states (120 atoms, 18 k-points, 144-point k-mesh for the density of states): 43 min on 16 vCPUs (Intel Xeon).", "Together these used 26 vCPU-hours."]}}